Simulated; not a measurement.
{"property": "migration barrier of a dopant or an impurity", "host": "GeO2", "host_structure": "α-quartz", "guest": "Ni", "defect": "interstitial Ni", "charge": 1, "unpaired_electrons": 1, "choice_of_charge": "A rough first look in r²SCAN tried the charges +2, +1 and 0. This one was taken as the lowest of those over part of the gap. It needn't be the stable one at a given Fermi level.", "definition": "The highest point of the lowest path that was found on which the guest can travel without end in at least one direction, counted from the defect's lowest form (a form is a relaxed local minimum), at a fixed charge and spin. As for diffusion in equilibrium, the path needn't pass through that form, though a guest that starts there has to get out of it first. The guest may take a host atom's site while that atom stays beside it (within 3.3 Å for the lowest form, unless the path has a lower one, and about 4.7 Å on the way, or 0.3 Å more in the larger cell). It leaves out the energy to form the defect, and any trapping at others.", "method": "Plane-wave PAW DFT in our DFT code, on the host's r²SCAN lattice, with the supercell fixed and all atoms free. Forms were relaxed from many starts and joined by climbing-image elastic bands, in r²SCAN at 420 eV, in 72 sites with one mean-value k-point. The search then went on from its low forms and hops in 243 sites with the Γ point. In all it took 109 relaxations and 53 bands in r²SCAN. r²SCAN's barrier is from single points on the deciding structures, at 520 eV with one mean-value k-point. HSE06's adds to each of those the change from r²SCAN to HSE06 in the 72-site cell, where both relaxed the forms and the bands. HSE06 had no search of its own. The number of unpaired electrons was held, and a path on which it changes could be lower. A charged cell has a uniform background, and no correction, which would nearly cancel in a barrier. There is no zero-point, thermal, spin–orbit or added dispersion term.", "known_errors": "Against measured barriers of interstitials, r²SCAN missed 13 in covalent semiconductors, mostly silicon, by 0.11 eV on average (at worst 0.75 too low); 5 of H, Li and He in TiO₂, SnO₂ and In₂O₃ by 0.42 eV on average (at worst 1.15 too low); and 10 loosely measured ones, most in nitrides, by 0.43 eV on average (at worst 1.15 too low). HSE06 did about as well. None was of a halogen or in HfO₂, ZrO₂ or Al₂O₃, and a measured barrier can include trapping or be along a harder direction. The search can miss a lower form or path. A second one, with other random starts and twice the effort, moved 3 of 97 barriers by over 0.1 eV. VASP, on the same structures, came within 0.02 eV of 18 r²SCAN barriers of closed-shell defects in hosts with a gap, on average, and 0.11 at worst.", "migration_barrier_eV": {"r2SCAN": 0.35, "HSE06": 0.28}, "r2SCAN_barrier_is_for_travel": "along [0 0 1]", "directions": {"about": "These are r²SCAN's as relaxed, and those by extent count from form A. Directions and planes are in the conventional cell, and stand for their equivalents, which together may span more dimensions than one path does. All but the lowest had a lighter search, and so are upper bounds.", "r2SCAN_barriers_by_extent_of_travel_eV": {"along [0 0 1]": 0.35, "in all three dimensions": 1.0}}, "path": {"about": "Structures and energies here are r²SCAN's as relaxed, before the final single points, and energies count from form A. A letter stands for all of a form's copies by symmetry, and a hop may be taken either way. Up to five of the lowest forms are listed, with those on the path. Other atoms than those named may lie well off their sites.", "forms": {"A": {"r2SCAN_energy_eV": 0.0, "is": "Ni between the sites. Nearest to the guest are 4 O at 2.04 to 2.07 Å."}, "B": {"r2SCAN_energy_eV": 0.14, "is": "Ni between the sites. Nearest to the guest are 2 O at 1.92 to 1.94 Å and 1 O at 2.25 Å."}, "C": {"r2SCAN_energy_eV": 0.35, "is": "Ni between the sites. Nearest to the guest are 4 O at 2.02 to 2.09 Å."}, "D": {"r2SCAN_energy_eV": 0.71, "is": "Ni between the sites. Nearest to the guest are 2 O at 1.91 Å and 2 O at 2.21 Å."}}, "hops": [{"hop": 1, "between": ["A", "B"], "largest_moves": "Ni by 1.0 Å", "r2SCAN_energies_along_it_eV": [0.0, 0.17, 0.31, 0.2, 0.14]}, {"hop": 2, "between": ["B", "B"], "largest_moves": "Ni by 2.4 Å", "r2SCAN_energies_along_it_eV": [0.14, 0.15, 0.25, 0.35, 0.24, 0.15, 0.14], "is_the_highest": true, "its_moments_or_occupations_change_on_the_way": true}], "a_sequence_of_hops_that_repeats": [1, 2, 1], "at_the_highest_saddle": "Nearest to the guest are 4 O at 2.04 to 2.08 Å."}, "r2SCAN_as_relaxed_by_sites_in_the_supercell_eV": {"72": 0.36, "243": 0.35, "72, for the larger cell's form and saddle": 0.37}, "structures": {"about": "The cells are the host's r²SCAN ones. The atoms are those within 4.5 Å of the guest, in Å from it, as r²SCAN relaxed them. The saddle needn't lie beside the lowest form.", "space_group": "P3_121 (152)", "conventional_cell_ang": [[4.986, 0.0, 0.0], [-2.493, 4.318, 0.0], [0.0, 0.0, 5.677]], "supercell_ang": [[-7.48, 12.955, 0.0], [-7.48, -12.955, 0.0], [0.0, 8.637, 17.032]], "lowest_form": ["Ni 0.00 0.00 0.00", "O -0.27 1.48 1.38", "O -1.17 0.96 -1.37", "O 2.02 -0.16 0.36", "O -0.90 -1.83 -0.34", "Ge 2.21 1.01 -1.00", "Ge -2.01 -1.44 1.01", "O 1.35 0.38 -2.41", "O -1.03 -0.99 2.40", "Ge -0.32 0.54 -2.90", "Ge -0.33 0.53 2.90", "O 1.68 2.57 -0.40", "O -3.08 -0.19 0.42", "Ge 0.65 2.95 0.95", "Ge -2.90 0.90 -0.94", "Ge 3.08 -1.45 0.95", "Ge -0.31 -3.40 -0.93", "O 1.30 0.27 3.40", "O -0.91 -1.01 -3.39", "O 1.32 -3.10 -1.45", "O 2.00 -2.72 1.46", "O -0.47 4.17 0.42", "O -3.40 2.47 -0.41", "O 3.87 1.17 -1.46", "O -2.99 -2.79 1.47", "O 1.54 3.32 2.39", "O -3.67 0.31 -2.38", "O 4.06 -1.83 -0.44", "O -0.48 -4.45 0.45"], "highest_saddle": ["Ni 0.00 0.00 0.00", "O -1.79 -0.79 0.60", "O 0.22 -1.95 -0.60", "O 0.47 1.55 -1.30", "O 1.11 1.18 1.30", "Ge 1.38 2.38 0.00", "Ge -1.39 -2.42 0.00", "Ge -1.20 1.78 -1.90", "Ge 2.15 -0.16 1.90", "O -1.80 0.22 -2.39", "O 1.10 -1.46 2.39", "O -2.04 2.43 -0.51", "O 3.13 -0.56 0.51", "Ge -2.84 -0.23 1.93", "Ge 1.23 -2.58 -1.92", "O -1.79 0.22 3.24", "O 1.10 -1.44 -3.24", "O -1.34 2.83 2.37", "O 3.13 0.24 -2.36", "O -2.20 -2.97 -1.41", "O -1.46 -3.40 1.41", "O 0.70 3.87 0.54", "O 3.01 2.53 -0.54", "O -3.82 1.06 1.33", "O 2.84 -2.79 -1.33", "Ge -3.70 2.18 -0.02", "Ge 3.75 -2.12 0.02", "Ge -1.21 1.79 3.77", "Ge 2.16 -0.16 -3.77"]}, "warnings_in_any_run_including_those_set_aside": {"cutoff_below_recommended": "The cutoff of 420 eV is below the recommended 500 eV.", "changed_orbitals": "An atom's p, d or f electrons moved to other orbitals or atoms between two SCF runs.", "lost_moment": "An atom or the cell lost its initial magnetic moment.", "changed_spin": "The magnetic moment of an atom or the cell changed by 1.1 Bohr magnetons between two SCF runs.", "changed_order": "The magnetic order differs from the initial order or from that of an earlier SCF run.", "neb_electronic_states": "The barrier may be based on energies from two different electronic states.", "neb_end_point": "The last end point is at least 0.176 eV higher than another geometry on the same side of the energy maximum, so the barrier from this end point is underestimated.", "barrier_in_doubt": "The path is highest at an end point, so it has no barrier, to the accuracy of force_tolerance."}, "run_times": ["a first look at one charge, with several r²SCAN relaxations side by side, in our DFT code (73 atoms): 399 s on 16 vCPUs (AMD EPYC).", "a stretch of the search, which is many r²SCAN relaxations and elastic bands, in our DFT code, 4 runs (73 to 244 atoms): 1,091 to 7,811 s each on 16 vCPUs (AMD EPYC).", "r²SCAN single point, in our DFT code, 2 runs (73 atoms): 19 to 24 s each on 16 vCPUs (AMD EPYC).", "a stretch of the search, which is many r²SCAN relaxations and elastic bands, in our DFT code (244 atoms): 4,187 s on 32 vCPUs (AMD EPYC).", "r²SCAN single point, at the higher cutoff and on the finer mesh, in our DFT code, 3 runs (244 atoms): 159 to 193 s each on 16 vCPUs (AMD EPYC).", "relaxations in r²SCAN and then in HSE06, in our DFT code, 2 runs (73 atoms): 178 to 230 s each on 16 vCPUs (AMD EPYC).", "elastic bands in r²SCAN and then in HSE06, with their ends' relaxations, in our DFT code (73 atoms): 1,304 s on 16 vCPUs (AMD EPYC).", "HSE06 single point, in our DFT code (73 atoms): 83 s on 16 vCPUs (AMD EPYC)."]}